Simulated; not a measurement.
{"material": "AgMg(110) on HfC(001) (rock salt structure)", "family": "metal films on conducting carbides and nitrides", "design": {"metal": "AgMg(110)", "substrate": "HfC(001)"}, "interface": "AgMg(110) on HfC(001) (rock salt structure)", "metal_structure": "caesium chloride", "model": "A clean film on a clean face, at 0 K. It is strained to a common cell with at least six of its atoms to a layer, and never to a smaller one or a multiple of that, even where the two lattices match, so it usually meets the face at many different sites. The work of adhesion is the work to part them, or twice the metal's surface energy if that is less. The contact angle follows from it by the Young–Dupré equation.", "method": "r²SCAN+rVV10 with PAW at 450 eV, in the DFT code. The learned potential PET-MAD searched for the face's reconstruction and the film's placing, and DFT relaxed the lowest that it found, with the ceramic's lower half held and the film's outer layers rigid. There is no dipole correction. Each material's crystal and surface energy, and an insulator's band edges, were calculated once beforehand, and aren't among this design's timed runs.", "check_against_measurements": {"summary": "The work of adhesion was compared with published wetting, mostly read at second hand (Samsonov 1980, Xiao 1996, Nicholas 1998, Frage 2002, and others). Nearly all is of liquid drops, whose works were divided by 0.78, the median ratio of the liquids' measured tensions to the calculated surface energies. Only six pairs on these crystals were scored, too few for a verdict. Changes between Ag, Cu, Co and Ni on TiN were 0.89 J/m² off, against 1.68 for predicting none. The one change of substrate was 2.7 J/m² off, against a single doubtful angle for Co on ZrN, so the least change is supported only for a change of metal. On TiN and TiC, Ag, Cu, Co and Sn came out 0.5 to 1.2 J/m² too high. Pairs that reacted in the laboratory or were disputed were left out, though some are allowed here, such as Co on TiC. The angle was not scored, and the height is unchecked. Those six are all on the rock salt structure. Two that were found later, Cu on Mo₂C and Ag on Ti₂SnC, were missed by 0.1 and 0.2 J/m². The second was calculated to wet fully, so its value is just twice silver's surface energy. The other structures are unchecked, as are films of Sb, Bi and compounds.", "properties": {"work of adhesion": {"bar": "missed, with an error in a change of 1.30 J/m² where at most 0.45 was allowed, on 4 independent changes where 8 were needed", "least_change_taken_as_resolved": "1.5 J/m²"}}}, "warnings": ["The film is perfectly ordered, and none of its elements is let gather at a face. Its contact angle is only formal."], "work_of_adhesion_J_per_m2": 1.71, "work_to_part_J_per_m2": 1.71, "work_to_part_before_sides_relax_J_per_m2": 2.17, "work_to_part_by_PET_MAD_J_per_m2": 1.41, "given_back_as_sides_relax_J_per_m2": {"film": 0.42, "ceramic": 0.04}, "contact_angle_degrees": 55, "metal_surface_energy_J_per_m2": 1.09, "ceramic_surface_energy_mean_of_both_faces_J_per_m2": 2.18, "first_layer_above_highest_ceramic_atom_angstrom": 2.38, "first_layer_to_nearest_ceramic_atom": {"Ag–C": {"least_angstrom": 2.27, "mean_angstrom": 2.7, "film_atoms": 7, "film_atoms_near_the_least": 5, "near_means_within_angstrom": 0.35}, "Ag–Hf": {"least_angstrom": 2.87, "mean_angstrom": 3.06, "film_atoms": 7, "film_atoms_near_the_least": 6, "near_means_within_angstrom": 0.35}, "Mg–C": {"least_angstrom": 2.22, "mean_angstrom": 2.66, "film_atoms": 7, "film_atoms_near_the_least": 5, "near_means_within_angstrom": 0.35}, "Mg–Hf": {"least_angstrom": 2.89, "mean_angstrom": 3.08, "film_atoms": 7, "film_atoms_near_the_least": 6, "near_means_within_angstrom": 0.35}}, "in_the_top_angstrom_of_a_cell_of_the_bare_face": "1 C and 1 Hf", "area_angstrom2": 107.2, "film_principal_strains": [0.006, -0.0041], "angle_as_laid_between_film_shortest_in_plane_bond_and_face_shortest_repeat_degrees": 9.5, "k_mesh": [6, 1, 1], "crystals": ["AgMg is indexed in Pm-3m, with a = 3.288 Å, as DFT relaxed it. It started from the Crystallography Open Database's entry 1509456, which PET-MAD relaxed first."], "structure_relaxed_by_PET_MAD": {"cell_angstrom": [[3.274, 3.274, 0.0], [-16.37, 16.37, 0.0], [0.0, 0.0, 27.496]], "elements": ["C", "C", "C", "C", "C", "C", "C", "C", "C", "C", "Hf", "Hf", "Hf", "Hf", "Hf", "Hf", "Hf", "Hf", "Hf", "Hf", "C", "C", "C", "C", "C", "C", "C", "C", "C", "C", "Hf", "Hf", "Hf", "Hf", "Hf", "Hf", "Hf", "Hf", "Hf", "Hf", "C", "C", "C", "C", "C", "C", "C", "C", "C", "C", "Hf", "Hf", "Hf", "Hf", "Hf", "Hf", "Hf", "Hf", "Hf", "Hf", "C", "C", "C", "C", "C", "C", "C", "C", "C", "C", "Hf", "Hf", "Hf", "Hf", "Hf", "Hf", "Hf", "Hf", "Hf", "Hf", "Mg", "Mg", "Mg", "Mg", "Mg", "Mg", "Mg", "Ag", "Ag", "Ag", "Ag", "Ag", "Ag", "Ag", "Mg", "Mg", "Mg", "Mg", "Mg", "Mg", "Mg", "Ag", "Ag", "Ag", "Ag", "Ag", "Ag", "Ag", "Mg", "Mg", "Mg", "Mg", "Mg", "Mg", "Mg", "Ag", "Ag", "Ag", "Ag", "Ag", "Ag", "Ag", "Mg", "Mg", "Mg", "Mg", "Mg", "Mg", "Mg", "Ag", "Ag", "Ag", "Ag", "Ag", "Ag", "Ag"], "positions_angstrom": [[-11.459, 14.733, 5.5], [-11.459, 18.007, 5.5], [-8.185, 11.459, 5.5], [-8.185, 14.733, 5.5], [-4.911, 8.185, 5.5], [-4.911, 11.459, 5.5], [-1.637, 4.911, 5.5], [-1.637, 8.185, 5.5], [-14.734, 18.007, 5.5], [1.637, 4.911, 5.5], [-13.096, 13.096, 5.581], [-13.096, 16.371, 5.581], [-9.822, 9.822, 5.581], [-9.822, 13.096, 5.581], [-6.548, 6.548, 5.581], [-6.548, 9.822, 5.581], [-3.274, 3.274, 5.581], [-3.274, 6.548, 5.581], [-0.0, 0.0, 5.581], [-0.0, 3.274, 5.581], [-13.096, 13.096, 7.819], [-13.096, 16.37, 7.819], [-9.822, 9.822, 7.819], [-9.822, 13.096, 7.819], [-6.548, 6.548, 7.819], [-6.548, 9.822, 7.819], [-3.274, 3.274, 7.819], [-3.274, 6.548, 7.819], [0.0, 0.0, 7.819], [-0.0, 3.274, 7.819], [-11.459, 14.733, 7.819], [-11.459, 18.007, 7.819], [-8.185, 11.459, 7.819], [-8.185, 14.733, 7.819], [-4.911, 8.185, 7.819], [-4.911, 11.459, 7.819], [-1.637, 4.911, 7.819], [-1.637, 8.185, 7.819], [1.637, 1.637, 7.819], [1.637, 4.911, 7.819], [-11.458, 14.732, 10.135], [-14.733, 14.733, 10.134], [-8.183, 11.456, 10.193], [-11.458, 11.457, 10.133], [-4.91, 8.182, 10.134], [-8.186, 8.185, 10.177], [-1.637, 4.91, 10.133], [-4.911, 4.909, 10.126], [1.637, 1.637, 10.194], [-1.635, 1.633, 10.177], [-13.094, 13.098, 10.085], [-13.1, 16.378, 10.108], [-9.817, 9.82, 10.138], [-9.814, 13.091, 10.107], [-6.549, 6.551, 10.1], [-6.549, 9.827, 10.126], [-3.27, 3.273, 10.1], [-3.272, 6.548, 10.087], [-0.001, 0.005, 10.139], [0.005, 3.271, 10.127], [-9.821, 16.37, 12.428], [-13.078, 16.354, 12.445], [-6.574, 13.122, 12.555], [-9.838, 13.114, 12.444], [-3.25, 9.798, 12.448], [-6.53, 9.804, 12.471], [-0.024, 6.572, 12.447], [-3.273, 6.548, 12.422], [3.3, 3.249, 12.558], [-0.018, 3.293, 12.471], [-11.455, 14.735, 12.339], [-14.703, 14.709, 12.304], [-8.188, 11.468, 12.448], [-11.482, 11.488, 12.302], [-4.882, 8.162, 12.328], [-8.164, 8.17, 12.387], [-1.657, 4.938, 12.328], [-4.907, 4.913, 12.312], [1.649, 1.631, 12.45], [-1.65, 1.656, 12.386], [-3.064, 9.618, 14.7], [-5.172, 11.72, 15.509], [-7.171, 13.721, 14.794], [-9.821, 16.372, 14.657], [-12.46, 19.01, 14.805], [-14.463, 21.01, 15.502], [-16.571, 23.119, 14.699], [-6.049, 9.321, 14.712], [-7.955, 11.229, 15.511], [-10.02, 13.294, 14.781], [-12.895, 16.168, 14.778], [-14.96, 18.234, 15.508], [-16.872, 20.144, 14.715], [-19.646, 22.915, 14.733], [-4.413, 7.695, 17.098], [-6.692, 9.972, 17.494], [-9.224, 12.505, 17.421], [-11.45, 14.732, 17.057], [-13.68, 16.962, 17.418], [-16.212, 19.49, 17.493], [-18.486, 21.769, 17.095], [-3.832, 10.388, 17.425], [-6.416, 12.967, 17.479], [-8.652, 15.207, 16.933], [-10.976, 17.531, 16.945], [-13.222, 19.777, 17.484], [-15.794, 22.352, 17.427], [-18.0, 24.555, 16.779], [-2.795, 9.356, 19.671], [-5.134, 11.695, 19.671], [-7.472, 14.034, 19.671], [-9.811, 16.372, 19.671], [-12.15, 18.711, 19.671], [-14.488, 21.05, 19.671], [-16.827, 23.388, 19.671], [-5.602, 8.889, 19.671], [-7.94, 11.228, 19.671], [-10.279, 13.566, 19.671], [-12.617, 15.905, 19.671], [-14.956, 18.243, 19.671], [-17.295, 20.582, 19.671], [-19.633, 22.921, 19.671], [-4.432, 7.72, 21.996], [-6.771, 10.058, 21.996], [-9.11, 12.397, 21.996], [-11.448, 14.735, 21.996], [-13.787, 17.074, 21.996], [-16.125, 19.413, 21.996], [-18.464, 21.751, 21.996], [-3.965, 10.526, 21.996], [-6.303, 12.864, 21.996], [-8.642, 15.203, 21.996], [-10.98, 17.542, 21.996], [-13.319, 19.88, 21.996], [-15.658, 22.219, 21.996], [-17.996, 24.558, 21.996]]}, "structure_relaxed_by_DFT": {"cell_angstrom": [[3.274, 3.274, 0.0], [-16.37, 16.37, 0.0], [0.0, 0.0, 27.496]], "elements": ["C", "C", "C", "C", "C", "C", "C", "C", "C", "C", "Hf", "Hf", "Hf", "Hf", "Hf", "Hf", "Hf", "Hf", "Hf", "Hf", "C", "C", "C", "C", "C", "C", "C", "C", "C", "C", "Hf", "Hf", "Hf", "Hf", "Hf", "Hf", "Hf", "Hf", "Hf", "Hf", "C", "C", "C", "C", "C", "C", "C", "C", "C", "C", "Hf", "Hf", "Hf", "Hf", "Hf", "Hf", "Hf", "Hf", "Hf", "Hf", "C", "C", "C", "C", "C", "C", "C", "C", "C", "C", "Hf", "Hf", "Hf", "Hf", "Hf", "Hf", "Hf", "Hf", "Hf", "Hf", "Mg", "Mg", "Mg", "Mg", "Mg", "Mg", "Mg", "Ag", "Ag", "Ag", "Ag", "Ag", "Ag", "Ag", "Mg", "Mg", "Mg", "Mg", "Mg", "Mg", "Mg", "Ag", "Ag", "Ag", "Ag", "Ag", "Ag", "Ag", "Mg", "Mg", "Mg", "Mg", "Mg", "Mg", "Mg", "Ag", "Ag", "Ag", "Ag", "Ag", "Ag", "Ag", "Mg", "Mg", "Mg", "Mg", "Mg", "Mg", "Mg", "Ag", "Ag", "Ag", "Ag", "Ag", "Ag", "Ag"], "positions_angstrom": [[-11.459, 14.733, 5.5], [-11.459, 18.007, 5.5], [-8.185, 11.459, 5.5], [-8.185, 14.733, 5.5], [-4.911, 8.185, 5.5], [-4.911, 11.459, 5.5], [-1.637, 4.911, 5.5], [-1.637, 8.185, 5.5], [-14.734, 18.007, 5.5], [1.637, 4.911, 5.5], [-13.096, 13.096, 5.581], [-13.096, 16.371, 5.581], [-9.822, 9.822, 5.581], [-9.822, 13.096, 5.581], [-6.548, 6.548, 5.581], [-6.548, 9.822, 5.581], [-3.274, 3.274, 5.581], [-3.274, 6.548, 5.581], [0.0, 0.0, 5.581], [0.0, 3.274, 5.581], [-13.096, 13.096, 7.819], [-13.096, 16.37, 7.819], [-9.822, 9.822, 7.819], [-9.822, 13.096, 7.819], [-6.548, 6.548, 7.819], [-6.548, 9.822, 7.819], [-3.274, 3.274, 7.819], [-3.274, 6.548, 7.819], [0.0, 0.0, 7.819], [0.0, 3.274, 7.819], [-11.459, 14.733, 7.819], [-11.459, 18.007, 7.819], [-8.185, 11.459, 7.819], [-8.185, 14.733, 7.819], [-4.911, 8.185, 7.819], [-4.911, 11.459, 7.819], [-1.637, 4.911, 7.819], [-1.637, 8.185, 7.819], [1.637, 1.637, 7.819], [1.637, 4.911, 7.819], [-11.459, 14.734, 10.122], [-14.735, 14.735, 10.13], [-8.185, 11.46, 10.172], [-11.457, 11.458, 10.131], [-4.91, 8.185, 10.123], [-8.189, 8.189, 10.164], [-1.637, 4.912, 10.123], [-4.911, 4.911, 10.117], [1.638, 1.637, 10.172], [-1.632, 1.633, 10.164], [-13.096, 13.096, 10.08], [-13.103, 16.377, 10.1], [-9.82, 9.821, 10.122], [-9.815, 13.089, 10.1], [-6.55, 6.55, 10.095], [-6.553, 9.827, 10.124], [-3.272, 3.272, 10.095], [-3.274, 6.548, 10.078], [-0.002, 0.002, 10.122], [0.006, 3.269, 10.124], [-9.822, 16.37, 12.428], [-13.077, 16.351, 12.42], [-6.572, 13.121, 12.552], [-9.842, 13.115, 12.421], [-3.249, 9.798, 12.442], [-6.53, 9.804, 12.426], [-0.024, 6.572, 12.442], [-3.274, 6.548, 12.392], [3.299, 3.249, 12.553], [-0.018, 3.292, 12.426], [-11.459, 14.733, 12.335], [-14.704, 14.704, 12.314], [-8.195, 11.47, 12.448], [-11.488, 11.488, 12.315], [-4.886, 8.16, 12.329], [-8.168, 8.169, 12.395], [-1.662, 4.936, 12.329], [-4.911, 4.911, 12.32], [1.648, 1.626, 12.448], [-1.653, 1.653, 12.394], [-3.096, 9.648, 14.684], [-5.163, 11.716, 15.502], [-7.166, 13.718, 14.802], [-9.821, 16.372, 14.644], [-12.469, 19.021, 14.804], [-14.471, 21.024, 15.501], [-16.541, 23.092, 14.684], [-6.074, 9.352, 14.66], [-7.961, 11.239, 15.501], [-10.007, 13.284, 14.723], [-12.906, 16.183, 14.722], [-14.949, 18.228, 15.501], [-16.836, 20.115, 14.658], [-19.641, 22.918, 14.659], [-4.42, 7.701, 17.005], [-6.684, 9.965, 17.471], [-9.239, 12.521, 17.393], [-11.452, 14.734, 16.986], [-13.666, 16.948, 17.393], [-16.222, 19.503, 17.47], [-18.486, 21.766, 17.003], [-3.827, 10.382, 17.42], [-6.399, 12.954, 17.482], [-8.656, 15.212, 16.929], [-10.973, 17.53, 16.939], [-13.232, 19.788, 17.482], [-15.805, 22.36, 17.419], [-18.001, 24.556, 16.72], [-2.798, 9.356, 19.64], [-5.137, 11.695, 19.64], [-7.475, 14.033, 19.64], [-9.814, 16.372, 19.64], [-12.153, 18.71, 19.64], [-14.491, 21.049, 19.64], [-16.83, 23.388, 19.64], [-5.604, 8.888, 19.641], [-7.943, 11.227, 19.641], [-10.282, 13.566, 19.641], [-12.62, 15.904, 19.641], [-14.959, 18.243, 19.641], [-17.298, 20.581, 19.641], [-19.636, 22.92, 19.641], [-4.435, 7.719, 21.965], [-6.774, 10.058, 21.965], [-9.112, 12.396, 21.965], [-11.451, 14.735, 21.965], [-13.79, 17.074, 21.965], [-16.128, 19.412, 21.965], [-18.467, 21.751, 21.965], [-3.968, 10.525, 21.965], [-6.306, 12.864, 21.965], [-8.645, 15.203, 21.965], [-10.983, 17.541, 21.965], [-13.322, 19.88, 21.965], [-15.661, 22.218, 21.965], [-17.999, 24.557, 21.965]]}, "run_times": ["search of a film's placings with PET-MAD (136 atoms): 156 s on 16 vCPUs (AMD EPYC).", "r²SCAN+rVV10 relaxation of a slab, 5 runs (56 to 136 atoms): 45 to 705 s each on 16 vCPUs (AMD EPYC, Intel Xeon)."]}